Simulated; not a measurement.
{"material": "amorphous Nb₇₁Te₂₉ oxide", "nominal_atomic_percent": {"Nb": 21.16, "O": 70.19, "Te": 8.64}, "how_its_cells_were_made": "The learned potential PET-MAD-S 1.6 cooled 6 melts of about 104 atoms (starting temperature 3300 to 3900 K) at 73 to 87 K/ps, with its pressure corrected to DFT's, to 45% of their starting temperature, and then to 300 K in a few ps. VASP, in r²SCAN+rVV10 without spin, then relaxed each glass's atoms and volume at 0 K. Springs kept the hot anions from pairing. So fast a quench leaves more disorder than a real glass has, and the composition may really crystallise or unmix.", "cell": "Number 1 of 6. One cell's values scatter about the glass's.", "atoms_in_the_cell": {"Nb": 22, "O": 73, "Te": 9}, "structure": {"method": "A learned potential's quench, last relaxed in r²SCAN+rVV10 by our DFT code.", "cubic_cell_side_angstrom": 11.305, "positions_angstrom": {"Nb": [[4.03, 3.0, 8.74], [2.67, 6.3, 5.75], [11.17, 10.13, 11.08], [8.15, 1.38, 5.25], [5.39, 3.64, 5.42], [6.95, 8.56, 1.6], [1.69, 4.11, 2.98], [8.89, 8.82, 4.59], [4.8, 6.48, 8.97], [9.29, 6.56, 2.31], [4.18, 11.3, 7.08], [0.27, 6.61, 10.54], [5.82, 7.14, 4.43], [6.32, 10.54, 4.08], [8.29, 5.92, 8.98], [8.95, 0.97, 8.74], [2.03, 8.33, 8.04], [2.34, 1.54, 0.26], [3.11, 1.21, 3.83], [8.61, 5.09, 5.53], [4.4, 5.88, 1.29], [11.11, 3.39, 10.15]], "O": [[6.62, 6.13, 9.74], [4.78, 4.78, 8.27], [6.75, 10.24, 0.74], [5.95, 2.95, 9.81], [0.47, 9.51, 8.0], [4.63, 2.68, 4.08], [8.93, 5.13, 3.58], [5.68, 10.44, 8.18], [10.36, 0.48, 7.38], [5.83, 7.66, 7.66], [5.41, 10.79, 5.69], [4.1, 7.5, 5.01], [3.41, 2.9, 10.54], [2.48, 3.28, 7.84], [7.45, 0.47, 9.85], [1.96, 3.0, 4.41], [8.89, 6.88, 5.57], [5.25, 6.05, 2.99], [7.93, 1.36, 7.21], [10.14, 7.81, 3.52], [9.86, 9.18, 6.26], [11.24, 4.03, 8.33], [7.79, 2.74, 0.61], [0.8, 0.4, 0.65], [6.94, 1.01, 3.72], [9.79, 1.61, 4.66], [7.62, 7.27, 3.18], [8.12, 4.89, 7.49], [7.38, 3.28, 5.2], [3.49, 0.23, 0.19], [10.37, 2.59, 0.49], [1.02, 2.06, 10.02], [9.22, 5.01, 1.09], [4.14, 6.02, 10.66], [5.61, 7.55, 0.85], [9.37, 2.59, 9.35], [5.71, 4.47, 0.95], [5.1, 2.53, 6.85], [8.03, 10.75, 5.31], [3.05, 9.92, 7.35], [9.87, 5.6, 9.98], [6.46, 5.59, 5.35], [3.6, 8.24, 9.37], [0.77, 4.75, 10.99], [7.98, 9.75, 3.08], [8.55, 7.6, 8.3], [0.07, 6.68, 1.64], [1.65, 7.94, 6.19], [3.09, 7.39, 2.0], [2.98, 4.74, 1.66], [6.94, 8.59, 5.25], [5.61, 8.93, 3.11], [0.83, 6.99, 8.81], [1.27, 5.15, 6.33], [1.79, 5.88, 3.84], [1.67, 9.74, 10.15], [1.48, 0.12, 3.45], [8.52, 7.64, 0.93], [3.93, 4.89, 5.57], [4.44, 0.09, 3.35], [3.97, 1.05, 8.62], [10.48, 10.27, 4.13], [10.7, 8.31, 10.78], [3.25, 6.68, 7.58], [10.3, 10.18, 1.5], [6.98, 9.05, 9.76], [10.06, 11.02, 9.92], [11.26, 3.86, 2.56], [1.42, 9.21, 1.31], [1.95, 7.23, 11.1], [10.21, 4.17, 5.87], [3.1, 0.85, 5.68], [2.5, 2.25, 2.04]], "Te": [[2.93, 8.87, 11.3], [10.97, 0.19, 2.78], [0.61, 3.45, 6.69], [7.15, 8.97, 7.79], [1.34, 7.75, 2.68], [9.29, 3.29, 1.85], [6.0, 10.63, 10.24], [5.93, 2.71, 0.34], [11.27, 10.43, 6.43]]}}, "density": {"method": "The volume that VASP's r²SCAN+rVV10 gave after the learned potential's quench.", "known_error": "It was 4% from the measured density (root mean square) in 45 oxide glasses and dense films.", "g_per_cm3": 5.01}, "thermal_conductivity": {"method": "Calculated by the harmonic theory of Allen and Feldman, in r²SCAN+rVV10 without spin, by our plane-wave PAW DFT code. That relaxed the cell's atoms again at its volume, to 0.003 eV/Å, and found its force constants by perturbation theory, at 500 eV and Γ. They were interpolated to 4×4×4 wavevectors, with the long-ranged forces of the Born charges. A mode's diffusivity sums its couplings to the others by the heat flux, and we gave that sum's delta function a Gaussian's standard deviation of 1 meV, which is four spacings of the lower half of the modes. The modes have Bose–Einstein statistics, and the structure is frozen at every temperature. Anharmonicity, the long free paths of sound waves, any electrons' heat and a film's interfaces are left out.", "known_error": "It usually reads low, and it failed its check on films. For about 55 bulk oxide glasses at room temperature, it gave a median 0.8 of the measured value, and 0.65 to 1.1 for eight in ten. About a quarter of those were measured as diffusivities, which we multiplied by our own heat capacities. For 19 oxide and nitride films the median was 0.8 too, but that range was 0.5 to 1.6, and it predicted the changes between one laboratory's films no better than assuming none. In–Zn and In–Ga–Zn oxides read 0.45 to 0.75, and no oxide of Hf or Zr could be checked. Other temperatures are nearly unchecked, and the cold values can be much lower still, as Si₃N₄'s was at 100 K.", "at_300_k_w_per_m_k": 0.749, "along_x_y_and_z_at_300_k_w_per_m_k": [0.749, 0.724, 0.776], "by_temperature_w_per_m_k": {"100 K": 0.381, "150 K": 0.523, "200 K": 0.624, "250 K": 0.696, "300 K": 0.749, "400 K": 0.818, "500 K": 0.858, "600 K": 0.882}}, "dielectric_response": {"method": "Perturbation theory in r²SCAN+rVV10 by our DFT code, on a shifted 2×2×2 mesh, with the ions' part from the harmonic modes at Γ. One soft mode can dominate that part in a cell.", "known_error": "These weren't themselves checked against measurements. In 356 oxide cells both constants were a median 2% above those of a method in VASP, whose static constant erred by about 25% against measured oxides. That one was 1.6 to 1.8 times too high for five of nine films with much La or Zr, and only 0.4 to 0.6 of the four highest measured constants, those of Nb₂O₅, SrTa₂O₆, LaLuO₃ and a bismuth borate.", "electronic_dielectric_constant": 4.93, "static_dielectric_constant": 31.1, "mean_born_charges_e": {"Nb": 6.4, "O": -2.51, "Te": 4.71}}, "run_times": ["r²SCAN+rVV10 relaxation, perturbation theory with a field and Allen–Feldman sums in our DFT code (104 atoms): 639 s on 16 vCPUs (AMD EPYC)."]}